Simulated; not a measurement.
{"formula": "Ni3AlSi", "space_group": "C2/m", "property": "optical response and colour of a metal", "method": {"name": "r²SCAN", "program": "dft", "known_error": "In our tests on 21 metals, its reflectance near 633 nm missed the measured one by 4 percentage points in the median, but by 19 to 28 in copper, TiN and AuAl₂, and in an earlier test by 38 in VN."}, "notes": ["The spectrum is that of independent particles, without local fields or spin–orbit coupling. The free electrons' damping isn't calculated, but taken as 0.1 eV. The transitions between bands are smeared by 0.1 eV, and their lifetimes, which would smooth peaks and dips, are left out.", "A reflectance is a flat surface's at normal incidence, and the colour is that of its mirror reflection in daylight. They and ε are means over polarisations. The film is free-standing and has that mean ε, and the sunlight is AM1.5G. The sphere is far smaller than the wavelength, and a value for a range is a mean over photon energy.", "The lowest plasmon is taken as the first energy at which ε₁ rises through zero with an ε₂ under 2, or under 5 if that zero is sharp. The strongest peak of energy loss can lie far higher. Over 8 eV ε₁ often grazes zero, so the plasmon can be many eV wide, and another zero could have counted. Its energy hasn't been tested against measurement."], "values": {"unscreened_plasma_energy_of_free_electrons_eV": 4.66, "least_unscreened_plasma_energy_over_polarisations_eV": 3.98, "polarisation_of_plasmon_and_onset": "in the direction in which the crystal conducts best", "lowest_plasmon_eV": 19.63, "interband_onset_eV": null, "reflectance_percent": {"450 nm": 44, "550 nm": 44, "633 nm": 53, "650 nm": 54}, "permittivity_at_633_nm": {"ε1": -3.5, "ε2": 13}, "interband_ε2": {"0.5 eV": 59, "0.75 eV": 36, "1 eV": 26, "1.25 eV": 21, "1.5 eV": 19, "2 eV": 13, "3 eV": 10, "5 eV": 9.2}, "plasmonic_quality_−ε1/ε2_at_633_nm": 0.26, "colour_CIELAB": {"L*": 73, "a*": 5, "b*": 3, "C*": 6}, "sunlight_absorbed_by_an_opaque_piece_percent": 41, "daylight_through_a_10_nm_film_percent": 36, "width_of_hyperbolic_range_eV": 0.0, "absorption_of_a_small_sphere_in_water_um2_per_um3": {"400 to 700 nm": 20, "700 to 1350 nm": 6.5}, "mean_interband_ε2_from_800_to_2500_nm": 29}, "structure": {"cell": {"a": 12.879, "b": 3.774, "c": 4.892, "beta": 111.56}, "sites": [["Ni", "2a", 0, 0, 0], ["Ni", "2c", 0, 0, 0.5], ["Ni", "4i", 0.2114, 0, 0.1371], ["Ni", "4i", 0.3819, 0, 0.6378], ["Al", "4i", 0.4121, 0, 0.1609], ["Si", "4i", 0.194, 0, 0.619]], "relaxed_in": "r²SCAN", "starting_structure": "a calculated one from the Alexandria database"}, "ground_state": {"method": "r²SCAN", "program": "dft", "energy_above_hull_meV_per_atom": 45, "magnetic_order": "none"}, "notes_on_the_results": {"notes": ["The free electrons' plasma energy is 4.66 eV (5.3 along b, 4.6 at 26° from a and 4.0 at 47° from c). The plasmon is given for light polarised in the direction in which the crystal conducts best. That polarisation's ε₁ first rises through zero at 2.20 eV, but with an ε₂ of 10 that is too damped to count as a plasmon. The lowest zero that is sharp, or has little loss, is the plasmon at 19.63 eV.", "Up to 8 eV, the mean ε₂ of the transitions between bands has a local peak of 10 at 6.6 eV. For light polarised in the direction in which the crystal conducts best, the ε₂ of the transitions between bands is already over 1 at 0.3 eV, the lowest energy that is looked at, so no onset is given. A clear window, in which it stays under 1 just above the plasmon, is looked for only where the plasmon lies under 5 eV.", "At 633 nm, depending on the polarisation, the reflectance runs from 50 to 58%, a contrast of 8 points.", "The absorption of a small sphere of it in water has no strong, clear peak between 0.5 and 5 eV. The sphere's plasmon needs ε₁ near −3.5 and a small ε₂.", "From 2.62 eV to 3.45 eV, ε₁ is negative for one polarisation and positive for another, and that is the widest of several such stretches. But to count as hyperbolic it has to be larger in size than ε₂ in both, and no such range is 0.05 eV wide. Within that stretch it comes nearest at 3.04 eV, where ε is −1.3 + 11i nearly perpendicular to the ab plane and 1.9 + 9.4i at 8° from a."]}, "run_times": {"this_property": ["r²SCAN single point with independent-particle optics (10 atoms, 576 k-points, 130 bands, k·p interpolation between the k-points): 50 s on 16 vCPUs (AMD EPYC)."]}}